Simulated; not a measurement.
{"formula": "LaCu3Cr4O12", "space_group": "Im-3", "property": "orbital make-up of the electronic states", "method": {"name": "r²SCAN+U (U = 3 eV on Cu and 1 eV on Cr), with Löwdin's projections of the states", "program": "our DFT code", "known_error": "In our tests on eleven compounds of Cr to Ni, VASP's U, which acts on other orbitals than our DFT code's, gave the d states 1 to 9 points more of the valence edge, in one made the lowest empty state another band's, and moved the d states' centre up by up to 0.4 eV and the anion's p down by up to 0.6 in the five where those were compared, while another choice of orbitals often changes a share by 10 to 60% of itself."}, "notes": ["Our DFT code projects the states on free atoms' orbitals, made orthogonal by Löwdin's method, and our own script averages over energy, so counts and shares are approximate.", "A shell's centre is the mean energy of the middle 80% of its filled states, over all its element's atoms, and its marks are the means around their 10% and 90% points. Its count includes its share of the bonds, so a formally empty shell has one too.", "What a shell has below the lowest energy that is counted, as in the 2s bands of N, O and F, is left out, so its count can be short.", "Energies are from the valence-band top, and states are counted down to −12 eV. A shell may have gaps between its marks, so its centre is a mean and needn't be a level. Weight in a distant band can pull a mark far out, and the centre too.", "The U lowers the filled states of the shell that it acts on and raises the empty ones, so these figures depend on its size.", "The shares of the highest filled and the lowest empty state are means over any states that are degenerate with them. Those within 0.3 eV can differ, since a flatter band nearby can outweigh that state.", "The rest of the states lies in shells that aren't named, such as most elements' outer s, or in no orbital, as between the atoms. Most metals' empty p shells aren't projected on, so their neighbours' counts and shares take in part of that weight.", "The d shell of La is wide enough to take in part of the neighbours' states, so its weight in the filled states can be too high.", "The f shell of La is empty in the free atom, so its count is mixed in from other states, and its weight in the filled states depends much on the projection.", "The remaining notes are on the crystal's structure and ground state.", "In our tests on oxides, the gap in r²SCAN with a U missed measured ones by 0.5 eV on average, and was about as often too wide as too narrow.", "r²SCAN+U can choose the wrong magnetic order, or give one to a crystal that really has none."], "caution": "The crystal's structure or ground state is in some doubt; see the notes after the results.", "values": {"filled_shells": {"La 5d": {"electrons_per_atom": 1.2, "centre_eV": -3.86, "lower_mark_eV": -6.2, "upper_mark_eV": -1.5}, "La 4f": {"electrons_per_atom": 0.2, "centre_eV": -2.66, "lower_mark_eV": -5.7, "upper_mark_eV": -0.7}, "Cu 3d": {"electrons_per_atom": 9.1, "centre_eV": -4.12, "lower_mark_eV": -5.9, "upper_mark_eV": -2.2}, "Cr 3d": {"electrons_per_atom": 4.0, "centre_eV": -2.61, "lower_mark_eV": -5.7, "upper_mark_eV": -0.4}, "O 2p": {"electrons_per_atom": 4.9, "centre_eV": -3.65, "lower_mark_eV": -6.0, "upper_mark_eV": -1.2}}, "shares_within_0.3_eV_of_the_valence_band_top_percent": {"O 2p": 48, "Cr 3d": 46, "Cu 3d": 2, "the rest": 3}, "shares_within_0.3_eV_of_the_conduction_band_bottom_percent": {"O 2p": 48, "Cu 3d": 32, "Cr 3d": 14, "La 5d": 1, "the rest": 5}, "shares_of_the_highest_filled_state_percent": {"Cr 3d": 50, "O 2p": 47, "La 5d": 1, "the rest": 2}, "shares_of_the_lowest_empty_state_percent": {"O 2p": 51, "Cu 3d": 39, "Cr 3d": 6, "the rest": 4}}, "structure": {"cell": {"a": 7.32}, "sites": [["La", "2a", 0, 0, 0], ["Cu", "6b", 0, 0.5, 0.5], ["Cr", "8c", 0.25, 0.25, 0.25], ["O", "24g", 0, 0.174, 0.3099]], "relaxed_in": "r²SCAN+U (U = 3 eV on Cu and 1 eV on Cr)", "starting_structure": "a calculated one from the Open Quantum Materials Database"}, "ground_state": {"method": "r²SCAN+U", "program": "our DFT code", "energy_above_hull_meV_per_atom": 19, "magnetic_order": "antiferromagnetic"}, "notes_on_the_results": {"notes": ["The remaining notes are on the crystal's structure and ground state.", "The electrons with a U may settle in several states, and this is the lowest that a search found in this cell."]}, "run_times": {"this_property": ["Our DFT code, r²SCAN+U single point with density of states (40 atoms, 4×4×4 k-mesh, 8×8×8 k-mesh for the density of states, spin-polarised): 63 s on 16 vCPUs (AMD EPYC)."]}}